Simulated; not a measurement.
{"series": "Knocking Mo, kicked with one shared ligand, off bare Mo(110), along the normal, after a modification (added N)", "what_changes": "the coverage, and with it the site", "about": "These values are gathered from the members' own records, and the series may have further members that aren't given here. A pair of members is compared in the methods that have both. The methods disagree on it if two put it in opposite orders, each by more than any stated margin, and it's otherwise too close to tell if one is within that margin. Signs are counted likewise. A percentage is null where the mean size is within the margin. Agreement between methods doesn't show that they're right.", "quantities": [{"quantity": "the least kick that takes it off, in eV", "methods_and_checks": ["Molecular dynamics in r²SCAN in VASP, on few k-points, with each threshold found to within 3%. Where surfaces are compared, each has one site, chosen for its few bonds to the host, and beside a foreign atom if any is. It needn't be the easiest site. A group's atoms all get the same velocity, and the threshold for a recoil of just one of them could be quite different. A sample was searched again in other functionals. Three thresholds in r²SCAN were checked against electron-beam damage. A threshold's largest part is the energy to free an atom, which was checked by 24 elements' cohesive energies, without zero-point or spin–orbit terms. In r²SCAN those are a mean of 0.36 eV (6%) off, and the differences between elements 0.51 eV (25%), of which 94% have the right sign. The three thresholds meet the marks that were set beforehand, but those differences miss theirs, of 20%, so a comparison between elemental solids is rough."], "members": [{"member": "1 in the cell, or 1.2 per nm²: MoN from atom 52, with 13 bonds to Mo", "note": "Mo leaves.", "r²SCAN": 9.08}, {"member": "3 in the cell, or 3.6 per nm²: MoN from atom 49, with 12 bonds to Mo", "note": "Mo leaves. After a weaker kick it comes back while moving fast sideways, and might then bounce off. Its own record lists doubts.", "r²SCAN": 10.6}, {"member": "4 in the cell, or 4.8 per nm²: MoN from atom 49, with 13 bonds to Mo and N", "note": "Mo leaves.", "r²SCAN": 10.7}, {"member": "6 in the cell, or 7.2 per nm²: MoN from atom 53, with 13 bonds to Mo and N", "note": "Mo leaves. It probably has to squeeze past another atom.", "r²SCAN": 16.0}]}, {"quantity": "the frozen removal energy, in eV", "methods_and_checks": ["In VASP, on few k-points. The energy to take the kicked atoms far away with every atom frozen, theirs and the slab's, as single points on the r²SCAN structure. The slab and the free atoms are each neutral, and each the lowest that a few starting spins led to. The other methods start from r²SCAN's electronic states, and only rVV10 has long-range dispersion. Nothing relaxes, so it's more than a desorption energy. It can't be measured."], "members": [{"member": "1 in the cell, or 1.2 per nm²: MoN from atom 52, with 13 bonds to Mo", "r²SCAN": 12.43, "r²SCAN+rVV10": 12.91, "PBEsol": 14.29, "RPBE": 11.62}, {"member": "3 in the cell, or 3.6 per nm²: MoN from atom 49, with 12 bonds to Mo", "note": "Its own record lists doubts.", "r²SCAN": 10.87, "r²SCAN+rVV10": 11.36, "PBEsol": 12.05, "RPBE": 9.68}, {"member": "4 in the cell, or 4.8 per nm²: MoN from atom 49, with 13 bonds to Mo and N", "r²SCAN": 11.34, "r²SCAN+rVV10": 11.83, "PBEsol": 12.66, "RPBE": 10.13}, {"member": "6 in the cell, or 7.2 per nm²: MoN from atom 53, with 13 bonds to Mo and N", "r²SCAN": 11.72, "r²SCAN+rVV10": 12.21, "PBEsol": 12.94, "RPBE": 10.4}], "agreement": {"margin": 0.1, "all methods": {"on_each_member's_sign": {"agree": 4, "disagree": 0}, "on_each_pair's_order": {"agree": 6, "disagree": 0}}, "r²SCAN+rVV10 against r²SCAN": {"on_each_member's_sign": {"agree": 4, "disagree": 0}, "on_each_pair's_order": {"agree": 6, "disagree": 0}, "mean_difference": 0.488, "mean_absolute_difference_as_percent_of_the_mean_size": 4.2, "mean_absolute_difference_in_changes_between_members_as_percent_of_their_mean_size": 0.6}, "PBEsol against r²SCAN": {"on_each_member's_sign": {"agree": 4, "disagree": 0}, "on_each_pair's_order": {"agree": 6, "disagree": 0}, "mean_difference": 1.4, "mean_absolute_difference_as_percent_of_the_mean_size": 12.0, "mean_absolute_difference_in_changes_between_members_as_percent_of_their_mean_size": 42.3}, "RPBE against r²SCAN": {"on_each_member's_sign": {"agree": 4, "disagree": 0}, "on_each_pair's_order": {"agree": 6, "disagree": 0}, "mean_difference": -1.13, "mean_absolute_difference_as_percent_of_the_mean_size": 9.8, "mean_absolute_difference_in_changes_between_members_as_percent_of_their_mean_size": 30.6}}}]}